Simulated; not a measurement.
{"formula": "ZrRuIrSn", "space_group": "I-4m2", "property": "Bader charges", "method": {"name": "r²SCAN, with Bader's analysis of the density", "program": "our DFT code", "known_error": "In our tests on over 100 crystals, our DFT code's and VASP's mean charges of an element differed by 0.01 e in the median, and by about 0.3 e at most, in perchlorates, where our DFT code's match a calculation with all the electrons."}, "notes": ["A Bader charge is not an oxidation state: in a salt it's usually smaller, and in an alloy it also counts how the atoms share the space.", "Our own script averages the atoms' charges, and gives any maximum of the density on a bond between two like atoms of a non-metal or metalloid to those atoms.", "Electrons between the atoms, as in an electride, count as an atom's unless the density has a maximum there.", "The values leave out spin–orbit coupling."], "structure": {"cell": {"a": 4.361, "c": 7.134}, "sites": [["Zr", "2a", 0, 0, 0], ["Ru", "2c", 0, 0.5, 0.25], ["Ir", "2d", 0, 0.5, 0.75], ["Sn", "2b", 0, 0, 0.5]], "relaxed_in": "r²SCAN", "starting_structure": "a calculated one from the Alexandria database"}, "values": {"mean_charges_e": {"Zr": 1.7, "Ru": -0.79, "Ir": -1.41, "Sn": 0.5}, "mean_basin_volumes_Å3": {"Zr": 12.2, "Ru": 18.2, "Ir": 21.2, "Sn": 16.2}}, "ground_state": {"method": "r²SCAN", "program": "our DFT code", "energy_above_hull_meV_per_atom": 93, "magnetic_order": "none"}, "run_times": {"this_property": ["Our DFT code, r²SCAN single point with Bader charges (4 atoms, 15×15×15 k-mesh): 22 s on 4 vCPUs (Intel Xeon)."]}}